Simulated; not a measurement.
{"property": "core-level binding energies and their shifts (XPS)", "surface": "bare Mo(110)", "species": "tBuOH (tert-butanol), adsorbed whole. Its O is bonded to 2 Mo of the surface.", "structure_from": "r²SCAN+rVV10 in our DFT code relaxed it, after a search with a learned potential. It's the lowest structure found in which the adsorbate stays whole, and its reactions, which may lead lower, weren't searched for. In that functional it lies at -1.21 eV from the clean slab and the free adsorbate.", "series": ["Core levels after adsorption of water and the alcohols, ROH, on bare Mo(110), changing the group R", "Core levels after adsorption of tBuOH on the close-packed faces of bare metals, changing the metal", "Core levels after adsorption of tBuOH on the metals, nitrides and oxides that meet in selective deposition, changing the surface"], "slab": "The slab was cut from the bulk crystal, with 4 atomic layers. The lowest 2 are held at the bulk's places. Here its cell has 64 Mo, 4 C, O and 10 H in all, on 1.12 nm², which makes 0.89 of the added species per nm².", "definition": "A binding energy is the energy that takes one electron out of that atom's core shell, with the other electrons relaxed and the nuclei held, as in the main line of an X-ray photoelectron spectrum (XPS). It counts from the Fermi level. For a shift from a gas, the clean face's work function is added. A shift is this line less the other, so that a positive one is a higher binding energy. Its initial-state part is the change in the depth of the shell's Kohn–Sham level without a hole, and its final-state part is the rest, which is negative where the hole is better screened. Satellites, multiplets and vibrations are left out.", "method": "Plane-wave PAW DFT in VASP 6.6.1, in r²SCAN, RPBE and PBEsol, all on that one structure, with a cutoff of 450 eV, real-space projectors, Gaussian smearing of 0.15 eV, a Γ-centred 3×3 mesh, and the Coulomb kernel cut off across the vacuum. The PAW files are Mo_sv, C, O and H. Each energy is the difference of two self-consistent total energies, with and without the hole (ΔSCF). The hole is spherical and has no spin, and the rest of the core is frozen. The runs have no spin. The electron goes to the Fermi level. Our own classical correction, for a charge and its mirror image with the calculated dipole, takes out the repulsion of the hole's periodic images. Charges are Bader's, from critic2, and count the hole's own. They're only a rough guide to a shift, since a hole makes its atom's basin swell, and the border between two atoms of one element moves easily. So a species' gain of Bader electrons overstates what the hole draws from the slab, most of all where its atom is bonded to the surface. A bond here is a distance within about 0.4 Å of the sum of two covalent radii.", "scale": "The calculation gives only differences, so each functional is made to match one measured line of each element, which no shift depends on: O 1s at 539.9 eV in H2O gas (as given by Ozaki et al., 2016); C 1s at 290.84 eV in CH4 gas (as given by Wang and Chong, 2025); Mo 3d5/2 at 227.9 eV from the Fermi level in molybdenum (as given by the X-Ray Data Booklet).", "known_errors": "Our lab check was on faces of metals, clean and with atoms or small molecules. r²SCAN missed 19 measured shifts of the substrate's own top atoms by 0.07 eV on average, or 20% of their mean size (RPBE by 0.06 eV and PBEsol by 0.06 eV), and by 0.1 at most, and had the right sign in 15 of the 15 of 0.2 eV or more. It missed 34 binding energies by 0.20 eV on average, or 0.05% (RPBE by 0.26 eV and PBEsol by 0.27 eV), and by 0.7 at most. In a change of those from one species or surface to another it missed by 0.29 eV, or 23% of the changes' mean size. That met our own marks. It had no case like this one, with such a species on this sort of substrate, so these values' errors may be larger. On the molecules by which we chose the PAW files, r²SCAN's shifts differed on average from those of all-electron PySCF, whose whole core relaxes, by 0.03 eV for O (2%; 8 molecules; 0.05 eV in the final-state part alone), 0.05 eV for C (1%; 10 molecules; 0.03 eV in the final-state part alone) and 0.17 eV for Mo (3%; 4 molecules; 0.04 eV in the final-state part alone). In tests on Al, Cu or Ru, a line moved by 0.02 eV on average and 0.07 at most with the holes twice as far apart, at the same coverage (6 holes, in PBEsol); by 0.01 eV on average and 0.02 at most with a finer k-mesh (6 holes, in PBEsol); by 0.04 eV on average and 0.14 at most with a cutoff of 600 eV and exact projectors (6 holes, in r²SCAN). At the top of a tall species the holes' distance moved one by 0.11 eV. No thicker slab of a metal was tested. No shift of a surface species from a free molecule was checked against measurements, and such a one also has the error of the face's vacuum level. The lines are for this coverage, and include the field of the species in the other cells. In three PBEsol tests outside metals, a quarter of the coverage moved a line by 0.14 to 0.37 eV, or 14 to 27% of the species' change to the vacuum level. A line also depends on its structure: bonds 0.02 Å shorter moved one molecule's Hf 4f by 0.22 eV.", "substrate": {"about": "Its own lines are of a hole in a supercell of 64 atoms of the bulk crystal, at the slab's calculated lattice. The scales' crystals have lattices of their own, so even a pure metal's line can differ a little from the one that sets its scale.", "binding_energy_eV": {"Mo 3d5/2": {"r²SCAN": 227.9, "RPBE": 227.9, "PBEsol": 227.9}}, "clean_face's_work_function_eV": {"r²SCAN": 4.63, "RPBE": 4.45, "PBEsol": 4.74}, "work_function_with_the_species_in_r²SCAN_eV": 3.49}, "lines": [{"line": "O 1s", "atom": "O1", "which_is": "O in tBuOH, bonded to H and C, and to 2 Mo of the surface", "atoms_like_it_with_itself": 1, "bond_lengths_ang": {"H": [0.98], "C": [1.51], "surface Mo": [2.36, 2.4]}, "height_over_the_clean_face's_outermost_heavy_atom_ang": 2.0, "binding_energy_eV": {"r²SCAN": 533.41, "RPBE": 533.37, "PBEsol": 533.44}, "shifts": [{"from": "free tBuOH's O bonded to H and C", "eV": {"r²SCAN": -0.23, "RPBE": -0.41, "PBEsol": -0.16}, "initial-state_part_in_r²SCAN_eV": 3.28, "final-state_part_in_r²SCAN_eV": -3.51}], "in_r²SCAN": {"bader_charge_without_and_with_the_hole_e": [-1.25, -0.93], "species'_gain_of_bader_electrons_with_the_hole": 0.55, "correction_for_the_hole's_images_already_included_eV": -0.01}}, {"line": "C 1s", "atom": "C2", "which_is": "C in tBuOH, bonded to 3 C and O", "atoms_like_it_with_itself": 1, "bond_lengths_ang": {"C": [1.51, 1.51, 1.52], "O": [1.51]}, "height_over_the_clean_face's_outermost_heavy_atom_ang": 3.3, "binding_energy_eV": {"r²SCAN": 287.13, "RPBE": 287.01, "PBEsol": 287.06}, "shifts": [{"from": "free tBuOH's C bonded to O and 3 C", "eV": {"r²SCAN": -0.44, "RPBE": -0.67, "PBEsol": -0.51}, "initial-state_part_in_r²SCAN_eV": 2.03, "final-state_part_in_r²SCAN_eV": -2.47}], "in_r²SCAN": {"bader_charge_without_and_with_the_hole_e": [0.37, -0.66], "species'_gain_of_bader_electrons_with_the_hole": 0.56, "correction_for_the_hole's_images_already_included_eV": -0.05}}, {"line": "C 1s", "atom": "C3", "which_is": "C in tBuOH, bonded to 3 H and C", "atoms_like_it_with_itself": 3, "bond_lengths_ang": {"H": [1.09, 1.1, 1.1], "C": [1.51]}, "height_over_the_clean_face's_outermost_heavy_atom_ang": 3.0, "binding_energy_eV": {"r²SCAN": 284.94, "RPBE": 284.93, "PBEsol": 284.85}, "shifts": [{"from": "free tBuOH's C bonded to 3 H and C (the one at 290.38 eV in r²SCAN, 1.52 Å from its heavy neighbour)", "eV": {"RPBE": -0.97, "PBEsol": -0.83}, "initial-state_part_in_r²SCAN_eV": 1.74, "final-state_part_in_r²SCAN_eV": -2.55}], "in_r²SCAN": {"bader_charge_without_and_with_the_hole_e": [-0.03, -1.13], "species'_gain_of_bader_electrons_with_the_hole": 0.42, "range_of_the_like_atoms'_initial-state_shifts_from_this_one_eV": [-0.1, 0.01], "correction_for_the_hole's_images_already_included_eV": -0.04}}, {"line": "Mo 3d5/2", "atom": "Mo4", "which_is": "surface Mo bonded to 10 Mo, and to O of the species", "atoms_like_it_with_itself": 2, "bond_lengths_ang": {"Mo": "2.67 to 3.18", "species O": [2.4]}, "height_over_the_clean_face's_outermost_heavy_atom_ang": 0.1, "binding_energy_eV": {"r²SCAN": 227.79, "RPBE": 227.77, "PBEsol": 227.79}, "shifts": [{"from": "the substrate's own line", "eV": {"r²SCAN": -0.1, "RPBE": -0.12, "PBEsol": -0.11}, "initial-state_part_in_r²SCAN_eV": 0.04, "final-state_part_in_r²SCAN_eV": -0.14}], "in_r²SCAN": {"bader_charge_without_and_with_the_hole_e": [0.1, -0.32], "correction_for_the_hole's_images_already_included_eV": 0.0}}], "agreement_of_the_functionals": {"shifts_whose_sign_they_agree_on": 4, "shifts_whose_sign_they_disagree_on": 0, "their_mean_span": "0.17 eV, or 42% of the shifts' mean size"}, "clean_face's_top_atoms'_binding_energies_in_r²SCAN_eV": ["Mo bonded to 10 Mo, 0.0 Å deep: 227.71", "Mo bonded to 14 Mo, 2.1 Å deep: 228.03"], "structure": {"about": "In Å, with z along the outward normal. The atoms with lines are numbered, and the rest of the species and the slab's nearest atoms follow.", "cell_ang": [[10.891, 0.0, 0.0], [-3.63, 10.268, 0.0], [0.0, 0.0, 22.0]], "atoms": ["O1 0.00 0.00 0.00", "C2 -0.03 -0.69 1.34", "C3 -0.33 -2.14 1.07", "Mo4 1.42 -0.15 -1.93", "C 1.33 -0.48 1.96", "C -1.15 -0.03 2.12", "H -0.39 -2.70 2.00", "H 0.48 -2.60 0.47", "H -1.29 -2.26 0.55", "H 2.11 -0.91 1.32", "H 1.54 0.58 2.10", "H 1.38 -0.97 2.93", "H -0.95 1.04 2.27", "H -2.10 -0.14 1.59", "H -1.24 -0.49 3.10", "H -0.08 0.96 0.15", "Mo -1.33 -0.06 -1.94", "Mo -0.41 -2.71 -2.00", "Mo 0.50 -1.38 -4.11", "Mo 2.33 -2.68 -2.00", "Mo 4.11 -0.10 -1.98", "Mo 2.32 1.17 -4.11", "Mo 0.52 2.52 -2.04", "Mo 3.22 -1.38 -4.12", "Mo -0.41 1.17 -4.11", "Mo 3.23 2.46 -1.97", "Mo -3.15 -2.67 -2.00", "Mo -2.21 2.48 -1.98"]}, "run_times": ["the ground state of a slab in VASP, in PBEsol and then RPBE and then r²SCAN (79 atoms): 2,211 s on 16 vCPUs (Intel Xeon).", "a core hole of a slab in VASP, in PBEsol and then RPBE and then r²SCAN, 4 runs (79 atoms): 2,087 to 3,709 s each on 16 vCPUs (AMD EPYC)."]}